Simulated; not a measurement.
{"case": "Se in place of Ge or Si at the interface of PtSi(110) on Si₀.₅Ge₀.₅(111)", "method": "The results below are calculated by density functional theory, and not measured. Each follows the name of its functional. The learned potential PET-MAD relaxed 375 starting structures. From its lowest and displacements of the best, r²SCAN in our DFT code (PAW, 500 eV, Gaussian smearing of 0.1 eV) relaxed 38 to 0.02 eV/Å on a shifted 3×2 k-mesh, and gave the listed sites' values on 6×4. The slab has a dipole correction. Its two ends are held, at the distance that PET-MAD's relaxation or else the clean cell gave, unless r²SCAN's stress across it was over 0.3 GPa and so reset that. HSE06, also in our DFT code, ran on the whole cell at r²SCAN's structures. Its value is its difference from r²SCAN on 3×2, added to r²SCAN's. Taking that on 2×1 instead moves the energies and shifts that are given by up to 0.10 eV. For 5 of HSE06's sites our DFT code warned that a state with a gap or unpaired electrons might lie lower, which wasn't pursued. Band edges are the bulk crystal's in the same functional, placed in the cell by the potential at its atoms. For the lower density, only each region's lowest site, and any undistorted rival of a distorted one, were relaxed again by r²SCAN in a wider cell, with spin where they had it and values on 3×3. The meshes leave a change of under about 0.03 eV between the densities unresolved. A site has spin only where a moment is given. Nothing has spin–orbit coupling.", "check_against_measurements": "This method failed its check against measurements: r²SCAN missed 14 segregation and partition energies at silicides and germanides by 0.46 eV (root mean square), against 0.28 eV for guessing zero, though nearly all of those rest on one study each and about half weren't at equilibrium. Its shifts at the lowest site missed 22 measured changes in the effective barrier, mostly at unknown densities of dopant, by 0.26 eV, against 0.29 eV for guessing no change, and had the right sign for only 11 of the 15 that were 0.1 eV or more. No measurement tested the segregation energy from the semiconductor's interior, which site is lowest, the barriers themselves, or any value in HSE06 or at the lower density.", "numerical_checks": "In 24 cases at contacts, r²SCAN single points in VASP came within 0.08 eV of our DFT code's for one segregation energy each and any shift, and a finer k-mesh moved those by up to 0.04 eV. A longer search found no lower site for that energy but for a form of Se in Si that only a dense sheet can take. A slab thinner by a fifth moved four dopants' energies at one contact by up to 0.07 eV from the semiconductor's interior and 0.13 eV from the metal's.", "limits": "This is one ordered interface at 0 K, with one dopant atom in each cell. It has no steps, dislocations, vacancies, clusters or second phases, which can dominate a real sample, and nothing tests whether so much of the dopant would dissolve.", "interface": "Calculated figures here are r²SCAN's, unless another method is named. PtSi (MnP type, space group Pnma, with a = 5.61, b = 3.61 and c = 5.95 Å before straining) is laid with its (110) face on Si₀.₅Ge₀.₅(111), and its [0 0 1] direction along the semiconductor's [0 1 −1]. The semiconductor has r²SCAN's own lattice, and the contact is strained to fit it, by −1.0% along that direction and +1.8% across it. This orientation was picked because it fits a small cell, and needn't be the one in which a real film grows. The SiGe is an ordered stand-in for the random alloy, in which every atom has two Si and two Ge neighbours. The Si₀.₅Ge₀.₅ ends in a plane of 3 Ge and 3 Si. The next plane has 3 Si, and the one over it 2 Pt and 1 Si. At the interface, 3 Si lie off the contact's own sites, and are counted with it. The bonds from the semiconductor to the contact, up to 1.2 times the sum of the covalent radii, are 2 Ge–Si of 2.42 to 2.43 Å, 2 Si–Si of 2.32 to 2.33 Å, 1 Si–Pt of 2.40 Å and 1 Ge–Pt of 2.54 Å. The slab has 30 Å of the semiconductor under 16 Å of the contact. The contact's far face is held on the strained crystal's sites, and is bare. Hydrogen closes every bond of the semiconductor's far face. In r²SCAN the Fermi level lies in or close to the valence band, so carriers bend the bands, by 0.10 eV between a depth of 8 Å and where the barrier is read. The learned potential PET-MAD searched over where each crystal ends and how the two lie, with single atoms of Pt and Si added or removed, and r²SCAN relaxed 10 of its lowest structures. The lowest of those was taken. Short anneals with that potential then found no lower arrangement of the same atoms. The search may have missed a lower structure, and kept only abrupt ones, so any mixing or further reaction of the two crystals is left out. The structure wasn't compared with a measured one.", "definitions": "The segregation energy is that of the cell with Se on the lowest site found at the interface, less that with it on the lowest found in one side's interior, both in place of Ge or Si. It is negative where the dopant prefers the interface, which reaches from about 4.7 Å under the boundary to 3.7 Å over it. The boundary is the height at which Si₀.₅Ge₀.₅, below, meets PtSi. The energies in sites count from that lowest site at the interface. Every cell is neutral and has one dopant, so in an interior too the dopants form a sheet. Its carriers can pass to the other side, 1 to 2 nm away, so that reference isn't a bulk crystal's at a set Fermi level. The shift is the doped cell's barrier for electrons less the clean cell's, from the electrostatic potential at the deep atoms of each side, so that it includes any band bending in the first 1 to 2 nm. The barrier for holes changes by as much the other way. A barrier lies between the Fermi level and a band edge of bulk Si₀.₅Ge₀.₅, and is negative where the Fermi level is in that band. Se was also tried in place of Pt or as an interstitial, with DFT only where the potential put that near the lowest. Sites that replace different atoms are compared at the chemical potentials that the crystals Si, Ge and PtSi set.", "warnings": ["Some of these results are doubtful; see the notes after them."], "dopant_density_in_1e14_per_cm2": 1.25, "segregation_energy_eV": {"from the interior of Si₀.₅Ge₀.₅": {"r2SCAN": -1.74, "HSE06": -1.87}, "from the interior of PtSi": {"r2SCAN": -2.39, "HSE06": -2.6}}, "electron_barrier_shift_eV": {"r2SCAN": -0.09, "HSE06": -0.23}, "lowest_site_at_the_interface": {"relaxed_in": "r2SCAN", "place": "the first atomic layer of PtSi", "sort": "in place of Si", "height_over_the_boundary_A": 0.8, "neighbours": "3 Si at 2.38 to 2.52 Å and 1 Pt at 2.64 Å", "replaces_atom": 131}, "partition_energy_eV": {"inside PtSi less inside Si₀.₅Ge₀.₅": {"r2SCAN": 0.65, "HSE06": 0.73}}, "barriers_eV": {"r2SCAN": {"clean": {"for electrons": 0.67, "for holes": -0.08}, "doped": {"for electrons": 0.58, "for holes": 0.01}}, "HSE06": {"clean": {"for electrons": 0.99, "for holes": -0.07}, "doped": {"for electrons": 0.76, "for holes": 0.16}}}, "at_a_lower_density_in_r2SCAN": {"dopant_density_in_1e14_per_cm2": 0.63, "segregation_energy_eV": {"from the interior of Si₀.₅Ge₀.₅": -1.65, "from the interior of PtSi": -2.48}, "electron_barrier_shift_eV": -0.01, "neighbours_at_the_interface": "3 Si at 2.38 to 2.52 Å and 1 Pt at 2.62 Å"}, "sites": [{"relaxed_in": "r2SCAN", "place": "the interior of Si₀.₅Ge₀.₅", "sort": "in place of Ge", "height_over_the_boundary_A": -14.0, "neighbours": "2 Si at 2.51 Å and 2 Ge at 2.64 to 2.66 Å", "replaces_atom": 72, "counts_as_the_interface": false, "energy_eV": {"r2SCAN": 1.74, "HSE06": 1.87}, "raises_the_upper_ends_levels_against_the_lowers_by_eV": {"r2SCAN": 0.68}}, {"relaxed_in": "r2SCAN", "place": "the sixth atomic layer of Si₀.₅Ge₀.₅", "sort": "in place of Ge", "height_over_the_boundary_A": -8.3, "neighbours": "2 Si at 2.49 to 2.51 Å and 2 Ge at 2.63 to 2.67 Å", "replaces_atom": 101, "counts_as_the_interface": false, "energy_eV": {"r2SCAN": 1.58}, "raises_the_upper_ends_levels_against_the_lowers_by_eV": {"r2SCAN": 0.66}}, {"relaxed_in": "r2SCAN", "place": "the third atomic layer of Si₀.₅Ge₀.₅", "sort": "in place of Si", "height_over_the_boundary_A": -4.3, "neighbours": "1 Si at 2.41 Å and 2 Ge at 2.54 Å", "replaces_atom": 114, "largest_move_of_another_atom_A": 1.1, "counts_as_the_interface": true, "energy_eV": {"r2SCAN": 0.91, "HSE06": 0.87}, "electron_barrier_shift_eV": {"r2SCAN": -0.68, "HSE06": -0.99}}, {"relaxed_in": "r2SCAN", "place": "the first atomic layer of Si₀.₅Ge₀.₅", "sort": "in place of Ge", "height_over_the_boundary_A": -1.1, "neighbours": "2 Si at 2.44 to 2.47 Å, 1 Ge at 2.63 Å and 1 Pt at 2.79 Å", "replaces_atom": 124, "counts_as_the_interface": true, "energy_eV": {"r2SCAN": 0.26}, "electron_barrier_shift_eV": {"r2SCAN": -0.46}}, {"relaxed_in": "r2SCAN", "place": "the first atomic layer of PtSi", "sort": "in place of Si", "height_over_the_boundary_A": 0.8, "neighbours": "3 Si at 2.38 to 2.52 Å and 1 Pt at 2.64 Å", "replaces_atom": 131, "counts_as_the_interface": true, "energy_eV": {"r2SCAN": 0.0, "HSE06": 0.0}, "electron_barrier_shift_eV": {"r2SCAN": -0.09, "HSE06": -0.23}}, {"relaxed_in": "r2SCAN", "place": "the first atomic layer of PtSi", "sort": "in place of Si", "height_over_the_boundary_A": 0.8, "neighbours": "4 Si at 2.43 to 2.57 Å", "replaces_atom": 143, "counts_as_the_interface": true, "energy_eV": {"r2SCAN": 0.03, "HSE06": 0.0}, "electron_barrier_shift_eV": {"r2SCAN": -0.05, "HSE06": -0.17}}, {"relaxed_in": "r2SCAN", "place": "the second atomic layer of PtSi", "sort": "in place of Si", "height_over_the_boundary_A": 1.1, "neighbours": "2 Si at 2.41 to 2.62 Å, 1 Ge at 2.49 Å and 1 Pt at 2.86 Å", "replaces_atom": 129, "counts_as_the_interface": true, "energy_eV": {"r2SCAN": 0.03}, "electron_barrier_shift_eV": {"r2SCAN": -0.04}}, {"relaxed_in": "r2SCAN", "place": "the interior of PtSi", "sort": "in place of Si", "height_over_the_boundary_A": 8.0, "neighbours": "6 Pt at 2.56 to 2.77 Å", "replaces_atom": 158, "counts_as_the_interface": false, "energy_eV": {"r2SCAN": 2.51}}, {"relaxed_in": "r2SCAN", "place": "the interior of PtSi", "sort": "in place of Si", "height_over_the_boundary_A": 9.9, "neighbours": "6 Pt at 2.56 to 2.81 Å", "replaces_atom": 164, "counts_as_the_interface": false, "energy_eV": {"r2SCAN": 2.39, "HSE06": 2.6}}], "change_in_an_electrons_potential_energy": {"about": "In r²SCAN, with the dopant on that lowest site: the median over the other atoms in slices of 4 Å, against the deep atoms of Si₀.₅Ge₀.₅.", "height_over_the_boundary_A": [-30, -26, -22, -18, -14, -10, -6, -2, 2, 6, 10, 14, 16], "eV": [0.01, 0.0, 0.0, -0.01, -0.02, -0.05, -0.11, -0.2, 0.02, 0.08, 0.09, 0.09, 0.1]}, "structures": {"about": "Cartesian positions in Å, both relaxed in r²SCAN. The doped one has the lowest site at the interface, and began from PET-MAD's relaxed structure. Atoms count from 1.", "cell": [[0.0, 6.7959, 0.0], [-11.7709, 0.0, 0.0], [0.0, 0.0, 61.7475]], "boundary_z": 38.76, "held_atoms": [1, 2, 3, 4, 13, 14, 15, 16, 25, 26, 27, 28, 37, 38, 39, 40, 41, 42, 176, 177, 178, 179, 180, 181, 182, 206, 207, 208, 209, 210, 211, 212], "clean": ["Si -7.854 4.576 8.062", "Ge -5.893 3.409 8.769", "Ge -5.893 1.084 8.037", "Si -7.854 6.786 8.863", "Si -7.854 0.024 11.219", "Ge -5.892 5.671 11.993", "Ge -5.892 3.356 11.210", "Si -7.854 2.242 12.037", "Si -7.854 2.278 14.404", "Ge -5.892 1.140 15.196", "Ge -5.892 5.618 14.432", "Si -7.854 4.494 15.240", "Si -3.931 4.576 8.062", "Ge -1.969 3.409 8.769", "Ge -1.969 1.083 8.037", "Si -3.931 6.786 8.863", "Si -3.931 0.023 11.219", "Ge -1.969 5.671 11.993", "Ge -1.969 3.355 11.210", "Si -3.930 2.242 12.037", "Si -3.930 2.278 14.404", "Ge -1.968 1.140 15.195", "Ge -1.968 5.618 14.432", "Si -3.930 4.493 15.240", "Si -0.007 4.576 8.062", "Ge -9.816 3.409 8.769", "Ge -9.816 1.084 8.037", "Si -0.007 6.786 8.863", "Si -0.007 0.023 11.219", "Ge -9.816 5.671 11.993", "Ge -9.816 3.356 11.210", "Si -0.007 2.242 12.037", "Si -0.007 2.278 14.404", "Ge -9.816 1.140 15.196", "Ge -9.816 5.619 14.432", "Si -0.007 4.494 15.240", "H -7.854 4.641 6.569", "H -5.893 1.019 6.500", "H -3.931 4.641 6.569", "H -1.969 1.018 6.500", "H -0.007 4.641 6.569", "H -9.816 1.019 6.500", "Si -7.854 4.532 17.609", "Ge -5.892 3.398 18.405", "Ge -5.892 1.085 17.635", "Si -7.854 6.752 18.439", "Si -7.854 -0.005 20.809", "Ge -5.891 5.659 21.606", "Ge -5.892 3.343 20.844", "Si -7.854 2.213 21.645", "Si -7.854 2.254 24.016", "Ge -5.893 1.121 24.814", "Ge -5.891 5.604 24.044", "Si -7.854 4.477 24.842", "Si -7.853 4.523 27.211", "Ge -5.899 3.386 28.009", "Ge -5.894 1.068 27.252", "Si -7.849 6.736 28.068", "Si -7.845 -0.014 30.446", "Ge -5.898 5.631 31.263", "Ge -5.906 3.335 30.444", "Si -7.850 2.208 31.285", "Si -3.930 4.532 17.609", "Ge -1.968 3.398 18.405", "Ge -1.968 1.084 17.634", "Si -3.930 6.751 18.438", "Si -3.929 -0.006 20.808", "Ge -1.968 5.657 21.607", "Ge -1.968 3.342 20.843", "Si -3.930 2.211 21.644", "Si -3.929 2.250 24.014", "Ge -1.968 1.116 24.816", "Ge -1.967 5.600 24.045", "Si -3.930 4.470 24.843", "Si -3.931 4.507 27.212", "Ge -1.967 3.374 28.006", "Ge -1.969 1.056 27.255", "Si -3.938 6.723 28.051", "Si -3.944 6.757 30.421", "Ge -1.980 5.621 31.206", "Ge -1.966 3.311 30.440", "Si -3.949 2.193 31.212", "Si -0.006 4.532 17.608", "Ge -9.816 3.399 18.405", "Ge -9.816 1.085 17.635", "Si -0.007 6.751 18.438", "Si -0.007 -0.006 20.808", "Ge -9.816 5.660 21.607", "Ge -9.816 3.343 20.844", "Si -0.006 2.211 21.646", "Si -0.006 2.249 24.017", "Ge -9.814 1.121 24.821", "Ge -9.816 5.605 24.045", "Si -0.004 4.470 24.844", "Si -0.003 4.507 27.214", "Ge -9.806 3.387 28.016", "Ge -9.813 1.067 27.263", "Si -0.004 6.722 28.055", "Si -0.003 6.757 30.427", "Ge -9.801 5.650 31.246", "Ge -9.798 3.339 30.454", "Si -11.755 2.190 31.221", "Si -7.850 2.257 33.671", "Ge -5.890 1.097 34.445", "Ge -5.905 5.563 33.723", "Si -7.873 4.464 34.576", "Si -7.914 4.539 36.992", "Ge -5.956 3.350 37.745", "Ge -5.921 1.030 36.895", "Si -7.843 6.758 37.891", "Si -3.959 2.225 33.565", "Ge -1.970 1.114 34.252", "Ge -1.990 5.553 33.642", "Si -3.939 4.395 34.492", "Si -3.932 4.398 36.889", "Ge -1.902 3.322 37.628", "Ge -1.961 1.072 36.637", "Si -3.877 6.669 37.469", "Si -11.741 2.234 33.576", "Ge -9.799 1.128 34.488", "Ge -9.799 5.607 33.693", "Si -0.001 4.449 34.399", "Si -0.008 4.486 36.742", "Ge -9.905 3.436 37.810", "Ge -9.781 1.110 36.959", "Si -0.038 6.722 37.483", "Pt -7.755 0.448 40.244", "Pt -10.556 3.574 40.267", "Si -6.250 2.445 39.964", "Si -9.883 1.358 40.743", "Si -0.754 0.326 39.660", "Pt -11.280 6.346 41.619", "Pt -8.204 2.859 41.761", "Pt -7.699 5.222 43.199", "Pt -10.613 1.952 43.205", "Si -7.028 1.000 42.718", "Si -9.966 6.095 43.669", "Si -0.170 3.830 42.171", "Si -9.011 5.330 40.990", "Si -8.962 3.426 44.146", "Si -1.027 2.683 39.804", "Si -4.226 1.508 40.842", "Si -3.055 6.623 39.643", "Pt -5.420 6.186 41.921", "Pt -2.454 2.870 41.784", "Pt -1.792 5.309 43.193", "Pt -4.739 1.972 43.246", "Si -1.153 0.999 42.650", "Si -4.054 6.104 43.799", "Si -5.930 3.814 42.037", "Si -3.398 5.009 41.252", "Si -3.075 3.454 44.205", "Pt -11.274 4.296 44.752", "Pt -8.361 0.800 44.724", "Pt -7.684 3.235 46.229", "Pt -10.638 6.717 46.215", "Si -7.031 5.805 45.659", "Si -9.972 4.111 46.779", "Si -0.159 1.723 45.207", "Pt -11.282 2.304 47.784", "Pt -8.352 5.669 47.686", "Pt -7.688 1.251 49.242", "Pt -10.631 4.773 49.236", "Si -7.029 3.868 48.692", "Si -9.972 2.131 49.801", "Si -0.178 6.551 48.251", "Si -9.008 1.433 47.203", "Pt -11.297 0.341 50.817", "Pt -8.349 3.678 50.706", "Pt -7.732 6.082 52.184", "Pt -10.649 2.753 52.195", "Si -7.046 1.884 51.743", "Si -10.035 0.145 52.968", "Si -0.156 4.613 51.324", "Si -9.042 6.282 50.208", "Pt -11.305 5.133 53.736", "Pt -8.362 1.652 53.694", "Pt -7.699 4.046 55.206", "Pt -10.642 0.730 55.248", "Si -7.050 6.643 54.684", "Si -0.183 2.535 54.258", "Si -9.011 4.249 53.172", "Pt -5.366 4.285 44.810", "Pt -2.452 0.822 44.763", "Pt -1.763 3.233 46.230", "Pt -4.768 6.756 46.216", "Si -1.122 5.810 45.688", "Si -4.068 4.094 46.810", "Si -6.085 1.747 45.236", "Pt -5.401 2.305 47.809", "Pt -2.479 5.678 47.696", "Pt -1.798 1.253 49.238", "Pt -4.749 4.767 49.237", "Si -1.133 3.873 48.690", "Si -4.081 2.125 49.811", "Si -6.065 6.549 48.261", "Si -3.110 1.440 47.202", "Pt -5.411 0.345 50.816", "Pt -2.456 3.672 50.703", "Pt -1.849 6.078 52.180", "Pt -4.766 2.759 52.197", "Si -1.157 1.880 51.747", "Si -4.148 0.144 52.966", "Si -6.045 4.616 51.324", "Si -3.156 6.281 50.203", "Pt -5.419 5.133 53.736", "Pt -2.477 1.652 53.694", "Pt -1.814 4.046 55.206", "Pt -4.756 0.730 55.248", "Si -1.165 6.643 54.684", "Si -6.068 2.535 54.258", "Si -3.125 4.249 53.172"], "doped": ["Si -7.854 4.576 8.028", "Ge -5.893 3.409 8.735", "Ge -5.892 1.084 8.003", "Si -7.854 6.786 8.829", "Si -7.857 0.024 11.184", "Ge -5.895 5.671 11.957", "Ge -5.895 3.356 11.175", "Si -7.857 2.243 12.000", "Si -7.859 2.279 14.366", "Ge -5.897 1.141 15.156", "Ge -5.897 5.619 14.394", "Si -7.859 4.495 15.201", "Si -3.931 4.576 8.028", "Ge -1.969 3.409 8.735", "Ge -1.969 1.083 8.003", "Si -3.931 6.786 8.829", "Si -3.933 0.024 11.184", "Ge -1.971 5.671 11.956", "Ge -1.971 3.356 11.175", "Si -3.934 2.243 12.000", "Si -3.935 2.279 14.366", "Ge -1.974 1.141 15.155", "Ge -1.974 5.619 14.394", "Si -3.936 4.495 15.200", "Si -0.007 4.576 8.028", "Ge -9.816 3.409 8.735", "Ge -9.816 1.084 8.003", "Si -0.007 6.786 8.829", "Si -0.009 0.024 11.184", "Ge -9.819 5.671 11.957", "Ge -9.819 3.356 11.175", "Si -0.010 2.243 12.000", "Si -0.012 2.279 14.366", "Ge -9.821 1.141 15.156", "Ge -9.821 5.620 14.394", "Si -0.012 4.495 15.200", "H -7.854 4.641 6.535", "H -5.893 1.019 6.466", "H -3.931 4.641 6.535", "H -1.969 1.018 6.466", "H -0.007 4.641 6.534", "H -9.816 1.019 6.466", "Si -7.861 4.533 17.568", "Ge -5.900 3.400 18.363", "Ge -5.899 1.086 17.594", "Si -7.862 6.753 18.396", "Si -7.863 -0.003 20.765", "Ge -5.901 5.660 21.560", "Ge -5.902 3.344 20.800", "Si -7.865 2.215 21.600", "Si -7.867 2.256 23.970", "Ge -5.905 1.123 24.765", "Ge -5.903 5.605 23.996", "Si -7.867 4.479 24.793", "Si -7.869 4.525 27.160", "Ge -5.916 3.387 27.955", "Ge -5.909 1.068 27.202", "Si -7.863 6.737 28.019", "Si -7.861 -0.014 30.396", "Ge -5.913 5.630 31.211", "Ge -5.927 3.336 30.388", "Si -7.869 2.208 31.236", "Si -3.937 4.533 17.567", "Ge -1.976 3.399 18.362", "Ge -1.976 1.086 17.593", "Si -3.938 6.753 18.395", "Si -3.939 -0.005 20.763", "Ge -1.978 5.658 21.561", "Ge -1.977 3.343 20.799", "Si -3.940 2.213 21.598", "Si -3.941 2.250 23.967", "Ge -1.980 1.117 24.767", "Ge -1.980 5.601 23.998", "Si -3.943 4.471 24.794", "Si -3.946 4.508 27.162", "Ge -1.981 3.375 27.952", "Ge -1.983 1.056 27.205", "Si -3.952 6.723 27.998", "Si -3.961 6.757 30.366", "Ge -1.996 5.620 31.148", "Ge -1.982 3.310 30.383", "Si -3.970 2.195 31.146", "Si -0.014 4.533 17.567", "Ge -9.823 3.400 18.363", "Ge -9.823 1.086 17.594", "Si -0.015 6.753 18.395", "Si -0.017 -0.004 20.764", "Ge -9.826 5.662 21.561", "Ge -9.826 3.345 20.800", "Si -0.016 2.213 21.601", "Si -0.017 2.251 23.971", "Ge -9.826 1.122 24.773", "Ge -9.828 5.607 23.997", "Si -0.017 4.472 24.796", "Si -0.016 4.509 27.164", "Ge -9.821 3.389 27.965", "Ge -9.826 1.068 27.214", "Si -0.018 6.724 28.006", "Si -0.017 6.758 30.377", "Ge -9.816 5.650 31.196", "Ge -9.814 3.340 30.402", "Si -11.771 2.194 31.168", "Si -7.869 2.257 33.622", "Ge -5.909 1.096 34.391", "Ge -5.922 5.562 33.669", "Si -7.884 4.462 34.534", "Si -7.912 4.536 36.945", "Ge -5.961 3.343 37.730", "Ge -5.936 1.042 36.838", "Si -7.838 6.749 37.854", "Si -3.991 2.229 33.493", "Ge -2.001 1.117 34.160", "Ge -2.010 5.547 33.582", "Si -3.956 4.390 34.436", "Si -3.950 4.376 36.832", "Ge -1.907 3.310 37.572", "Ge -2.010 1.084 36.541", "Si -3.898 6.650 37.400", "Si -11.757 2.235 33.523", "Ge -9.820 1.125 34.441", "Ge -9.808 5.604 33.643", "Si -0.017 4.452 34.345", "Si 0.002 4.455 36.692", "Ge -9.894 3.457 37.814", "Ge -9.758 1.140 36.921", "Si -0.053 6.745 37.273", "Pt -7.719 0.423 40.189", "Pt -10.567 3.534 40.263", "Si -6.242 2.439 39.957", "Si -9.820 1.334 40.780", "Se -0.805 0.275 39.508", "Pt -11.224 6.318 41.642", "Pt -8.217 2.802 41.800", "Pt -7.712 5.256 43.089", "Pt -10.612 1.866 43.304", "Si -7.005 0.948 42.731", "Si -9.954 6.101 43.644", "Si -0.119 3.758 42.238", "Si -9.006 5.309 40.930", "Si -8.961 3.446 44.100", "Si -1.025 2.766 39.791", "Si -4.233 1.513 40.840", "Si -3.216 6.593 39.624", "Pt -5.388 6.139 41.856", "Pt -2.402 2.807 41.737", "Pt -1.778 5.322 43.115", "Pt -4.706 1.919 43.262", "Si -1.162 0.967 42.746", "Si -4.032 6.141 43.762", "Si -5.938 3.777 42.026", "Si -3.338 4.980 41.241", "Si -3.073 3.468 44.160", "Pt -11.267 4.345 44.687", "Pt -8.337 0.735 44.777", "Pt -7.680 3.275 46.137", "Pt -10.630 6.673 46.297", "Si -7.015 5.775 45.714", "Si -9.961 4.137 46.740", "Si -0.179 1.689 45.271", "Pt -11.278 2.343 47.714", "Pt -8.345 5.620 47.763", "Pt -7.685 1.299 49.168", "Pt -10.627 4.732 49.302", "Si -7.018 3.843 48.724", "Si -9.975 2.151 49.766", "Si -0.177 6.521 48.303", "Si -8.997 1.460 47.152", "Pt -11.298 0.364 50.770", "Pt -8.340 3.647 50.746", "Pt -7.733 6.095 52.167", "Pt -10.649 2.736 52.208", "Si -7.041 1.862 51.749", "Si -10.040 0.153 52.959", "Si -0.163 4.603 51.351", "Si -9.030 6.309 50.189", "Pt -11.305 5.133 53.736", "Pt -8.362 1.652 53.694", "Pt -7.699 4.046 55.206", "Pt -10.642 0.730 55.248", "Si -7.050 6.643 54.684", "Si -0.183 2.535 54.258", "Si -9.011 4.249 53.172", "Pt -5.372 4.325 44.709", "Pt -2.457 0.791 44.853", "Pt -1.769 3.294 46.178", "Pt -4.755 6.697 46.301", "Si -1.122 5.789 45.725", "Si -4.085 4.138 46.753", "Si -6.066 1.713 45.249", "Pt -5.403 2.350 47.723", "Pt -2.468 5.628 47.765", "Pt -1.796 1.285 49.181", "Pt -4.744 4.726 49.300", "Si -1.124 3.845 48.723", "Si -4.090 2.155 49.772", "Si -6.068 6.520 48.308", "Si -3.123 1.480 47.188", "Pt -5.416 0.370 50.758", "Pt -2.450 3.649 50.744", "Pt -1.849 6.094 52.161", "Pt -4.768 2.739 52.209", "Si -1.152 1.863 51.752", "Si -4.157 0.152 52.956", "Si -6.050 4.608 51.353", "Si -3.153 6.301 50.188", "Pt -5.419 5.133 53.736", "Pt -2.477 1.652 53.694", "Pt -1.814 4.046 55.206", "Pt -4.756 0.730 55.248", "Si -1.165 6.643 54.684", "Si -6.068 2.535 54.258", "Si -3.125 4.249 53.172"]}, "notes_on_the_results": {"warnings": ["In r²SCAN the Fermi level of the clean and doped cells lies at or past a band edge of Si₀.₅Ge₀.₅. Carriers then limit the shift, which depends on the method's gap and the slab's thickness.", "In HSE06 the Fermi level of the clean cell lies at or past a band edge of Si₀.₅Ge₀.₅. Carriers then limit the shift, which depends on the method's gap and the slab's thickness.", "In r²SCAN a site about halfway to the interior of Si₀.₅Ge₀.₅ differs from the like site there by −0.16 eV, so that reference depends on its depth or its neighbours."]}, "run_times": ["r²SCAN relaxation in our DFT code, 40 runs (212 to 213 atoms): 428 to 1,089 s each on 16 vCPUs (AMD EPYC).", "search of the dopant's sites with the learned potential PET-MAD (212 atoms): 792 s on 16 vCPUs (Intel Xeon).", "r²SCAN single point in our DFT code, 15 runs (2 to 212 atoms): 5 to 339 s each on 16 vCPUs (AMD EPYC).", "r²SCAN single point in our DFT code, 13 runs (212 atoms): 302 to 492 s each on 32 vCPUs (AMD EPYC).", "run in our DFT code that needed a larger machine, 3 runs (212 atoms): 565 to 717 s each on 16 vCPUs (AMD EPYC).", "HSE06 single point in our DFT code, 6 runs (212 atoms): 403 to 753 s each on 60 vCPUs (Intel Xeon).", "run in our DFT code that needed a larger machine, 2 runs (212 atoms): 482 to 882 s each on 60 vCPUs (AMD EPYC, Intel Xeon).", "HSE06 single point in our DFT code, 6 runs (212 atoms): 141 to 289 s each on 32 vCPUs (AMD EPYC).", "HSE06 single point in our DFT code, 2 runs (2 atoms): 6 to 7 s each on 16 vCPUs (AMD EPYC).", "r²SCAN relaxation in our DFT code, 4 runs (424 atoms): 506 to 869 s each on 32 vCPUs (AMD EPYC).", "r²SCAN single point in our DFT code, 4 runs (424 atoms): 284 to 834 s each on 60 vCPUs (AMD EPYC, Intel Xeon).", "r²SCAN band edges of a bulk crystal in our DFT code, 2 runs (4 atoms): 8 to 9 s each on 16 vCPUs (AMD EPYC).", "HSE06 band edges of a bulk crystal in our DFT code (4 atoms): 20 s on 16 vCPUs (AMD EPYC)."]}